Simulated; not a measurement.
{"formula": "LiGeTaO5", "space_group": "P2_1/c", "property": "band gap under pressure", "method": {"name": "r²SCAN, from cells of slightly less and more volume with the shape and atoms relaxed, at 0 K", "program": "dft", "known_error": "In our tests of r²SCAN on nine mostly stiff crystals without moments, the gap's dE/d ln V was on average 1.0 eV from the measured one and its dE/dP 7 meV per GPa, though a soft crystal's error per GPa can be many times that."}, "notes": ["The slopes leave out spin–orbit coupling, which can change them.", "The remaining notes are on the crystal's structure and ground state.", "In a wide-gap oxide of Ti, V, Nb, Ta, Mo or W, the gap in r²SCAN is typically 0 to 15% below the measured edge of absorption, by our tests."], "structure": {"cell": {"a": 7.597, "b": 8.067, "c": 7.535, "beta": 119.61}, "sites": [["Li", "4e", 0.25, 0.0585, 0.4551], ["Ge", "4e", 0.2498, 0.1126, 0.0082], ["Ta", "4e", 0.2495, 0.7411, 0.2421], ["O", "4e", 0.0516, 0.2443, 0.3994], ["O", "4e", 0.2456, 0.511, 0.6959], ["O", "4e", 0.2515, 0.5129, 0.3204], ["O", "4e", 0.2512, 0.6809, 0.9993], ["O", "4e", 0.449, 0.2451, 0.6005]], "relaxed_in": "r²SCAN", "starting_structure": "a measured one from the Crystallography Open Database"}, "values": {"gap_slope_with_pressure_meV_per_GPa": 15.8, "gap_slope_with_log_volume_eV": -1.8, "least_direct_gap_slope_with_log_volume_eV": -1.8, "hydrostatic_bulk_modulus_GPa": 114}, "ground_state": {"method": "r²SCAN", "program": "dft", "energy_above_hull_meV_per_atom": 5, "band_gap_eV": 4.43, "band_gap_with_spin_orbit_eV": 4.37, "magnetic_order": "none"}, "notes_on_the_results": {"notes": ["With 2% less and more volume (steps of 0.02 in ln V), and the shape and atoms relaxed, the pressure changes by +2.37 and −2.18 GPa, which is a bulk modulus of 114 GPa. Each 1% of volume changes a by 0.34%, b by 0.47% and c by 0.28%, and the angles too.", "The r²SCAN gap changes by +39 meV when squeezed and by −33 meV when stretched, so dE/d ln V is −1.80 eV and dE/dP is 15.8 meV per GPa.", "The gap stays direct, so the least direct gap has nearly the same slope."]}, "run_times": {"this_property": ["r²SCAN relaxation in a fixed cell, 9 runs (32 atoms, 90 k-points): from 20 s (2 steps) to 79 s (6 steps) on 16 vCPUs (AMD EPYC), summing to 6.9 min.", "r²SCAN single point with band energies, 3 runs (32 atoms, 3×3×3 k-mesh, bands at 38 k-points): 15 to 20 s each on 16 vCPUs (AMD EPYC), summing to 51 s.", "Together these used 2.1 vCPU-hours."]}}